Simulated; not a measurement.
{"formula": "Y4Nb2Al3C3", "space_group": "C2/c", "property": "relaxed structure and formation energy", "method": {"name": "r²SCAN", "program": "dft", "known_error": "On alloys and other crystals with few anions or none in our tests, it missed measured formation enthalpies by 0.05 eV per atom and volumes by 1.5% on average. Its competing phases and elements may have used any of our builds. Put on one zero, their energies agreed within 0.13 meV per atom in nine of ten, but about one magnetic run in fifty ended in another state."}, "notes": ["A learned potential took the relaxation's first steps, and DFT finished it. No distortion of lower symmetry was looked for, except any that an order of spins or orbitals brings, so the crystal may be unstable against one.", "The hull is built from a list of measured and predicted phases of these elements, in the same method. Most of those were relaxed by a learned potential and then loosely by DFT, which in a few left the potential's cell as it was.", "In our tests the cohesive energies of 22 transition metals missed by 0.4 eV per atom on average, and a compound carries its elements' errors in proportion.", "The states at the Fermi level are averaged over about 0.1 eV.", "A label such as Y1 counts that element's sites, in the structure's order.", "The formation energy is relative to hcp Y (ferromagnetic in r²SCAN, unlike the real metal; the moments lower that metal by about 40 meV per Y atom), bcc Nb, fcc Al and graphite.", "Our list of phases has no other structure of this formula, so none was compared."], "values": {"formation_energy_eV_per_atom": -0.519, "energy_above_hull_meV_per_atom": 77, "cohesive_energy_eV_per_atom": 5.77, "band_gap_eV": 0.0, "states_at_fermi_level_per_eV_per_atom": 0.36, "unenhanced_sommerfeld_coefficient_mJ_per_K2_per_mol_of_atoms": 0.84, "density_g_per_cm3": 4.87, "volume_Å3_per_atom": 18.7, "magnetic_order": "none", "dimensions_of_bonding": 3, "is_polar": false, "nearest_neighbours_Å": {"Nb–C": 2.14, "Y–C": 2.49, "Al–Al": 2.61}, "neighbours": {"Y1 and Y2": "3 C at 2.49 to 2.57 Å, 3 Al at 3.11 to 3.19 Å, 4 Nb at 3.21 to 3.59 Å and 5 Y at 3.41 to 3.58 Å", "Nb": "3 C (2 at 2.14 and 1 at 2.20 Å), 3 Al (2 at 2.95 and 1 at 2.99 Å), 1 Nb at 3.00 Å and 8 Y at 3.21 to 3.59 Å", "Al1 and Al2": "2 Al at 2.61 to 2.62 Å (60° apart), 2 Nb at 2.95 to 2.99 Å and 4 Y at 3.11 to 3.19 Å", "C1": "2 Nb at 2.20 Å (180° apart) and 4 Y (2 at 2.49 and 2 at 2.50 Å) [CNb₂Y₄ octahedron, angles 86 to 94°]", "C2": "2 Nb at 2.14 Å (89° apart) and 4 Y (2 at 2.50, 1 at 2.56 and 1 at 2.57 Å) [CNb₂Y₄ octahedron, angles 85 to 101°]"}, "lowest_mixture_of_other_formulas": [{"formula": "Y3AlC", "space_group": "Pm-3m", "share_of_atoms": 0.347, "formation_energy_eV_per_atom": -0.534, "structure_is_from": "the Materials Project"}, {"formula": "Nb6C5", "space_group": "P3_112", "share_of_atoms": 0.306, "formation_energy_eV_per_atom": -0.702, "structure_is_by_analogy": true}, {"formula": "YAl2", "space_group": "Fd-3m", "share_of_atoms": 0.25, "formation_energy_eV_per_atom": -0.581, "structure_is_from": "the Materials Project"}, {"formula": "Y3AlC3", "space_group": "Pmma", "share_of_atoms": 0.097, "formation_energy_eV_per_atom": -0.519, "structure_is_from": "the Materials Project"}], "energy_above_that_mixture_meV_per_atom": 77}, "structure": {"cell": {"a": 10.378, "b": 6.013, "c": 14.844, "beta": 104.24}, "sites": [["Y", "8f", 0.1181, 0.0741, 0.1002], ["Y", "8f", 0.2102, 0.0896, 0.3999], ["Nb", "8f", 0.0634, 0.4113, 0.927], ["Al", "4e", 0, 0.8353, 0.25], ["Al", "8f", 0.1254, 0.459, 0.2477], ["C", "4c", 0.25, 0.25, 0], ["C", "8f", 0.0735, 0.2791, 0.4999]], "relaxed_in": "r²SCAN", "before_relaxation": {"source": "a calculated one from the Open Quantum Materials Database", "space_group": "C2/c", "cell": {"a": 10.371, "b": 6.013, "c": 14.889, "beta": 104.16}, "sites": [["Y", "8f", 0.1179, 0.0739, 0.0999], ["Y", "8f", 0.2105, 0.0892, 0.4001], ["Nb", "8f", 0.0633, 0.4116, 0.9269], ["Al", "4e", 0, 0.836, 0.25], ["Al", "8f", 0.1269, 0.4561, 0.2476], ["C", "4c", 0.25, 0.25, 0], ["C", "8f", 0.0744, 0.2766, 0.4999]]}}, "notes_on_the_results": {"notes": ["Through its 3 C, each Y shares edges with 2 Y and 1 Nb, and corners with 5 Y (Y–C–Y 85 to 180°) and 4 Nb. Through its 3 C, Nb shares edges with 2 Y and 1 Nb, and corners with 8 Y and 1 Nb (Nb–C–Nb 180°). That count leaves out Al.", "No lower state came from starting with parallel spins."]}, "run_times": {"relaxation_and_ground_state": ["The learned potential PET-MAD, first guess at the structure, which DFT may not use (24 atoms): 14 s on 4 vCPUs (Intel Xeon).", "r²SCAN single point, 5 runs (24 atoms): from 7 s (72 k-points, light settings) to 25 s (72 k-points, spin-polarised, light settings) on 16 vCPUs, summing to 75 s.", "r²SCAN relaxation (24 atoms, 100 k-points, 6 steps): 13 s on 16 vCPUs (AMD EPYC).", "r²SCAN single point with band energies (24 atoms, 120 k-points, bands at 164 k-points): 25 s on 16 vCPUs (AMD EPYC).", "Together these used 31 vCPU-minutes."]}}